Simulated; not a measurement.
{"formula": "BaPdZn2Ga", "space_group": "Imm2", "property": "relaxed structure and formation energy", "method": {"name": "r²SCAN", "program": "dft", "known_error": "On alloys and other crystals with few anions or none in our tests, it missed measured formation enthalpies by 0.05 eV per atom and volumes by 1.5% on average. Its competing phases and elements may have used any of our builds. Put on one zero, their energies agreed within 0.13 meV per atom in nine of ten, but about one magnetic run in fifty ended in another state."}, "notes": ["A learned potential took the relaxation's first steps, and DFT finished it. No distortion of lower symmetry was looked for, except any that an order of spins or orbitals brings, so the crystal may be unstable against one.", "The hull is built from a list of measured and predicted phases of these elements, in the same method. Most of those were relaxed by a learned potential and then loosely by DFT, which in a few left the potential's cell as it was.", "In our tests the cohesive energies of 22 transition metals missed by 0.4 eV per atom on average, and a compound carries its elements' errors in proportion.", "The states at the Fermi level are averaged over about 0.1 eV.", "A label such as Zn1 counts that element's sites, in the structure's order.", "Our list of phases has no other structure of this formula, so none was compared."], "values": {"formation_energy_eV_per_atom": -0.441, "energy_above_hull_meV_per_atom": 70, "cohesive_energy_eV_per_atom": 2.83, "band_gap_eV": 0.0, "states_at_fermi_level_per_eV_per_atom": 0.42, "unenhanced_sommerfeld_coefficient_mJ_per_K2_per_mol_of_atoms": 0.99, "density_g_per_cm3": 6.79, "volume_Å3_per_atom": 21.71, "magnetic_order": "none", "dimensions_of_bonding": 3, "is_polar": true, "nearest_neighbours_Å": {"Pd–Ga": 2.55, "Zn–Ga": 2.55, "Zn–Zn": 2.58, "Ba–Pd": 3.46}, "neighbours": {"Ba": "4 Pd (2 at 3.46 and 2 at 3.51 Å), 8 Zn (2 at 3.48, 2 at 3.49 and 4 at 3.51 Å) and 4 Ga at 3.52 Å", "Pd": "2 Ga at 2.55 Å, 2 Zn at 2.58 Å and 4 Ba (2 at 3.46 and 2 at 3.51 Å) [4 more Zn at 3.20 Å]", "Zn1": "2 Zn at 2.58 Å, 2 Pd at 2.58 Å, 1 Ga at 2.89 Å and 4 Ba at 3.51 Å", "Zn2": "2 Ga at 2.55 Å, 2 Zn at 2.58 Å, 4 Pd at 3.20 Å and 4 Ba (2 at 3.48 and 2 at 3.49 Å)", "Ga": "2 Pd at 2.55 Å, 3 Zn (2 at 2.55 and 1 at 2.89 Å) and 4 Ba at 3.52 Å"}, "lowest_mixture_of_other_formulas": [{"formula": "BaPd2Zn3", "space_group": "Cmcm", "share_of_atoms": 0.45, "formation_energy_eV_per_atom": -0.529, "structure_is_from": "OQMD"}, {"formula": "BaGa2", "space_group": "P6/mmm", "share_of_atoms": 0.3, "formation_energy_eV_per_atom": -0.577, "structure_is_from": "the Materials Project"}, {"formula": "BaPd4Zn9", "space_group": "I4/mcm", "share_of_atoms": 0.175, "formation_energy_eV_per_atom": -0.461, "structure_is_by_analogy": true}, {"formula": "BaZn5", "space_group": "Cmcm", "share_of_atoms": 0.075, "formation_energy_eV_per_atom": -0.26, "structure_is_from": "the Materials Project"}], "energy_above_that_mixture_meV_per_atom": 70}, "structure": {"cell": {"a": 4.535, "b": 4.524, "c": 10.584}, "sites": [["Ba", "2a", 0, 0, 0], ["Pd", "2b", 0, 0.5, 0.2472], ["Zn", "2a", 0, 0, 0.3642], ["Zn", "2b", 0, 0.5, 0.7489], ["Ga", "2a", 0, 0, 0.6369]], "relaxed_in": "r²SCAN", "before_relaxation": {"source": "a calculated one from the Alexandria database", "space_group": "Imm2", "cell": {"a": 4.531, "b": 4.596, "c": 10.738}, "sites": [["Ba", "2a", 0, 0, 0], ["Pd", "2b", 0, 0.5, 0.2477], ["Zn", "2a", 0, 0, 0.3676], ["Zn", "2b", 0, 0.5, 0.7497], ["Ga", "2a", 0, 0, 0.6347]]}}, "notes_on_the_results": {"notes": ["The formation energy is relative to bcc Ba, fcc Pd (ferromagnetic in r²SCAN, unlike the real metal; the moments lower that metal by about 10 meV per Pd atom), hcp Zn and α-Ga.", "No lower state came from starting with parallel spins. The first, coarse run had moments, which died in the relaxation."]}, "run_times": {"relaxation_and_ground_state": ["The learned potential PET-MAD, first guess at the structure, which DFT may not use (5 atoms): 10 s on 4 vCPUs (Intel Xeon).", "r²SCAN single point, 5 runs (5 atoms): from 8 s (288 k-points, light settings) to 19 s (864 k-points) on 4 vCPUs (AMD EPYC), summing to 66 s.", "r²SCAN relaxation, 3 runs (5 atoms): from 9 s (432 k-points, spin-polarised, 6 steps) to 16 s (864 k-points, 4 steps) on 16 vCPUs (AMD EPYC), summing to 41 s.", "r²SCAN single point with band energies (5 atoms, 432 k-points, bands at 326 k-points): 39 s on 4 vCPUs (AMD EPYC).", "Together these used 19 vCPU-minutes."]}}